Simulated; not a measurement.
{"formula": "AgMg2GaTe4", "space_group": "I-42m", "property": "point defect", "of": {"defect": "Te vacancy"}, "method": {"name": "HSE06 supercell at one k-point, with the atoms held where r²SCAN+rVV10 left them after a search in PBEsol, and corrected for its size", "program": "VASP 6.6.1, with our DFT code for the band gap and the permittivities, and pydefect 0.10.1 for the correction", "known_error": "Seven anion vacancies' levels were 0.5 eV from measured ones on average."}, "notes": ["Charges from +2 to 0 were calculated, in a supercell of 48 atoms whose images lie 11.9 Å apart. There, at one mean-value k-point, away from Γ, VASP relaxed seven defect structures with PBEsol, and then, with r²SCAN+rVV10, the best at each charge that the defect held. A relaxation stops, often at its first step in the second functional, once it is predicted to gain under 4 meV more in the first or 8 meV in the second, and that gain is counted. One that runs out of steps may have up to 50 meV left. The size correction (after Kumagai and Oba) uses a static permittivity of 8.9.", "The remaining notes are on the crystal's structure and ground state.", "r²SCAN+rVV10 puts Cu's and Ag's filled d levels too high, so such a compound's gap is typically 0.6 to 1.1 eV too narrow, and can close.", "With spin–orbit coupling a gap in r²SCAN+rVV10 is usually too narrow, so it needn't be nearer the real one than the gap without."], "caution": "Some of these results are doubtful; see the notes after them.", "values": {"host_band_gap_eV": 2.18, "stable_charges": null, "transition_levels": [{"charges": "+2/0", "above_valence_band_eV": 0.84, "below_conduction_band_eV": 1.34}]}, "structure": {"cell": {"a": 6.403, "c": 12.398}, "sites": [["Ag", "2a", 0, 0, 0], ["Mg", "4d", 0, 0.5, 0.25], ["Ga", "2b", 0, 0, 0.5], ["Te", "8i", 0.2383, 0.2383, 0.3792]], "relaxed_in": "r²SCAN+rVV10", "starting_structure": "a calculated one from the Alexandria database"}, "ground_state": {"method": "r²SCAN+rVV10", "program": "our DFT code", "energy_above_hull_meV_per_atom": 15, "magnetic_order": "none"}, "notes_on_the_results": {"notes": ["VASP then ran HSE06 on three of the defect's structures and on the perfect cell, with the atoms held. Those are the states that were stable in r²SCAN or might become so, and the hybrid hasn't tested any other charge. The valence-band top is the perfect cell's highest level, moved by r²SCAN's step from its k-point to the true top, and the gap of 2.2 eV is HSE06's by our DFT code. These values leave out spin–orbit coupling, which narrows the ground state's gap by 0.20 eV.", "The study in r²SCAN has these doubts. A separate search, for the crystal's doping limits, found this defect lower, with a formation energy at the valence-band top of 4.10 eV at a charge of −1, 6.19 eV at −2 and 8.80 eV at −3. So which charges are stable isn't settled, nor is any level or energy that this undercuts. The hybrid ran only on its structures, so a level beside a charge of −1, −2 and −3 isn't settled here either.", "As the Fermi level rises through the gap, the defect's charge seems to go from +2 to 0. (+2/0) lies 0.84 eV above the valence-band top and 1.34 eV below the conduction-band bottom. It takes more than one electron at once (negative U), and there the charge +1 lies 0.40 eV higher. No negative state was found to be stable in the gap.", "Counting from the valence-band top, the study from r²SCAN+rVV10's energies, in the same gap, has (+2/0) at 0.70 eV.", "At a charge of +2, its nearest Ga (at first 2.63 Å away) moves about 0.7 Å outwards, its 2 nearest Mg (at first 2.78 Å away) move about 0.75 Å outwards, and its nearest Ag (at first 2.80 Å away) moves about 0.7 Å outwards. At a charge of 0, its nearest Ga (at first 2.63 Å away) moves about 0.65 Å inwards, its 2 nearest Mg (at first 2.78 Å away) move by up to 0.6 Å outwards and 0.6 Å inwards, and its nearest Ag (at first 2.80 Å away) moves about 0.65 Å outwards.", "No run was made at a negative charge, since the search stops where PBEsol shows no level of the defect's own for more electrons, so such a state isn't ruled out."]}, "run_times": {"this_property": ["Our DFT code, r²SCAN single point, 2 runs (8 atoms): 10 s (36 k-points) and 12 s (147 k-points) on 4 vCPUs (AMD EPYC).", "Our DFT code, r²SCAN single point with band energies, 3 runs (8 atoms): from 8 s (36 k-points, bands at 3 k-points) to 14 s (36 k-points, bands at 39 k-points) on 4 vCPUs (AMD EPYC), summing to 35 s.", "Our DFT code, HSE06 single point with band energies (8 atoms, 75 k-points, bands at 2 k-points): 93 s on 16 vCPUs (AMD EPYC).", "Our DFT code, r²SCAN DFPT Γ-point phonons, permittivity and Born charges with their ground state (8 atoms, 75 k-points, 7×7×7 k-mesh for the density and further k-points of its own for the field's response): 78 s on 16 vCPUs (AMD EPYC).", "pydefect, finite-size charge corrections, 8 runs: 2 to 3 s each on 4 vCPUs, summing to 19 s.", "Its runs, timed or not, include those on the perfect crystal, and the semilocal search for the defect's structures."]}}